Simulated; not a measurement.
{"series": "Loss of H from GaHₙ as a radical, in the gas", "what_changes": "the number of ligands, n", "about": "These values are gathered from the members' own records, and the series may have further members that aren't given here. A pair of members is compared in the methods that have both. The methods disagree on it if two put it in opposite orders, each by more than any stated margin, and it's otherwise too close to tell if one is within that margin. Signs are counted likewise. A percentage is null where the mean size is within the margin. Agreement between methods doesn't show that they're right.", "quantities": [{"quantity": "the reaction's enthalpy at 298 K, in kJ/mol", "methods_and_checks": ["Single points, in Gaussian bases, on PBE0-D3(BJ) structures, with shared vibrational and spin–orbit terms. CCSD(T) is in a triple-zeta basis, with MP2's correction to quadruple zeta. A member may never have been made. The check that follows covers only the members that are marked as within it. On 36 measured main-group bond enthalpies (nearly all to H, halogens or alkyls, and none of them to Ga or In), ωB97M-V is off by a mean of 10 kJ/mol (3.1%), and passes the marks that were set beforehand."], "members": [{"member": "GaH3", "ωB97M-V": 336.7, "PBE0-D3(BJ)": 323.8, "r²SCAN-D4": 327.6, "ωB97M(2)": 339.2, "CCSD(T)": 341.3}, {"member": "GaH2", "ωB97M-V": 164.1, "PBE0-D3(BJ)": 168.3, "r²SCAN-D4": 185.1, "ωB97M(2)": 166.7, "CCSD(T)": 158.3}, {"member": "GaH", "ωB97M-V": 274.3, "PBE0-D3(BJ)": 262.9, "r²SCAN-D4": 268.2, "ωB97M(2)": 273.6, "CCSD(T)": 274.3}], "agreement": {"margin": 4.0, "all methods": {"on_each_member's_sign": {"agree": 3, "disagree": 0}, "on_each_pair's_order": {"agree": 3, "disagree": 0}}, "PBE0-D3(BJ) against ωB97M-V": {"on_each_member's_sign": {"agree": 3, "disagree": 0}, "on_each_pair's_order": {"agree": 3, "disagree": 0}, "mean_difference": -6.7, "mean_absolute_difference_as_percent_of_the_mean_size": 3.7, "mean_absolute_difference_in_changes_between_members_as_percent_of_their_mean_size": 9.9}, "r²SCAN-D4 against ωB97M-V": {"on_each_member's_sign": {"agree": 3, "disagree": 0}, "on_each_pair's_order": {"agree": 3, "disagree": 0}, "mean_difference": 1.93, "mean_absolute_difference_as_percent_of_the_mean_size": 4.7, "mean_absolute_difference_in_changes_between_members_as_percent_of_their_mean_size": 17.4}, "ωB97M(2) against ωB97M-V": {"on_each_member's_sign": {"agree": 3, "disagree": 0}, "on_each_pair's_order": {"agree": 3, "disagree": 0}, "mean_difference": 1.47, "mean_absolute_difference_as_percent_of_the_mean_size": 0.7, "mean_absolute_difference_in_changes_between_members_as_percent_of_their_mean_size": 1.9}, "CCSD(T) against ωB97M-V": {"on_each_member's_sign": {"agree": 3, "disagree": 0}, "on_each_pair's_order": {"agree": 3, "disagree": 0}, "mean_difference": -0.4, "mean_absolute_difference_as_percent_of_the_mean_size": 1.3, "mean_absolute_difference_in_changes_between_members_as_percent_of_their_mean_size": 6.0}}}, {"quantity": "the length of the bond that breaks, in Å", "methods_and_checks": ["Relaxed in PBE0-D3(BJ), in the DFT code. On 33 measured gas-phase bond lengths, PBE0-D3(BJ) is off by a mean of 0.009 Å (0.5%), and passes the marks that were set beforehand."], "members": [{"member": "GaH3", "PBE0-D3(BJ)": 1.554}, {"member": "GaH2", "PBE0-D3(BJ)": 1.58}, {"member": "GaH", "PBE0-D3(BJ)": 1.674}]}]}